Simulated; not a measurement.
{"formula": "BaZrS3", "space_group": "Pnma", "property": "relaxed structure and ground state", "method": {"name": "rev-vdW-DF2", "program": "VASP 6.6.1", "in_general": "The crystal is relaxed with density functional theory in VASP, a plane-wave PAW code, using rev-vdW-DF2, a nonlocal van der Waals functional, with spin. DFT starts from a learned potential's guess (PET-MAD or PET-OMat) where that lies near the starting structure, and from the starting structure too where the guess goes far. A few collinear magnetic orders are tried wherever a moment survives, and the relaxation keeps the starting symmetry unless such an order lowers it. All this is at 0 K, for perfectly ordered crystals, without zero-point energy, spin–orbit coupling or a Hubbard U. VASP gives the energies, forces and stresses, and our own optimiser moves the atoms and the cell, with the stress corrected for the finite cutoff."}, "values": {"volume_Å3_per_atom": 24.78, "density_g_per_cm3": 4.35, "formation_energy_eV_per_atom": -1.973, "band_gap_eV": 1.02, "least_direct_gap_eV": 1.02, "magnetic_order": "none"}, "structure": {"cell": {"a": 7.108, "b": 9.98, "c": 6.986}, "sites": [["Ba", "4c", 0.0516, 0.25, 0.4888], ["Zr", "4a", 0, 0, 0], ["S", "4c", 0.4946, 0.25, 0.5665], ["S", "8d", 0.2085, 0.5346, 0.7083]], "relaxed_in": "rev-vdW-DF2", "starting_structure": "a calculated one from the Materials Project", "before_relaxation": {"space_group": "Pnma", "cell": {"a": 7.134, "b": 10.042, "c": 7.064}, "sites": [["Ba", "4c", 0.043, 0.25, 0.4912], ["Zr", "4a", 0, 0, 0], ["S", "4c", 0.4942, 0.25, 0.5609], ["S", "8d", 0.2133, 0.5318, 0.7134]]}}, "notes_on_the_results": {"notes": ["Relaxed BaZrS₃: space group Pnma, 20 atoms in the primitive cell, 24.78 Å³ per atom, 4.35 g/cm³", "Neighbours: Ba has 10 S (8 at 3.13 to 3.42 and 2 at 3.90 to 4.00 Å) [2 more S at 4.30 Å]. Zr has 6 S (4 at 2.54 and 2 at 2.56 Å) [ZrS₆ octahedron]. S1 has 2 Zr at 2.54 Å (159° apart) and 4 Ba (2 at 3.13 to 3.20 and 2 at 3.90 to 4.00 Å). S2 has 2 Zr at 2.54 and 2.56 Å (156° apart) and 3 Ba (1 at 3.15, 1 at 3.37 and 1 at 3.42 Å).", "Formation energy: −1.973 eV per atom, from bcc Ba (space group Im-3m), hcp Zr (space group P6_3/mmc) and orthorhombic S₈ (space group Fddd).", "Magnetism: no moments survive from a start with parallel spins.", "Band gap (rev-vdW-DF2): 1.02 eV, direct, at Γ."]}, "run_times": {"this_calculation": ["VASP, rev-vdW-DF2 single point, 2 runs (20 atoms): 86 s (18 k-points, spin-polarised, light settings) and 1.8 min (36 k-points) on 32 vCPUs.", "The learned potential PET-OMat, finite-difference Hessian to precondition DFT's relaxation (20 atoms): 8 s on 4 vCPUs (Intel Xeon).", "VASP, rev-vdW-DF2 relaxation (20 atoms, 18 k-points, 3 steps): 4.3 min on 32 vCPUs (AMD EPYC).", "VASP, rev-vdW-DF2 single point with band energies (20 atoms, 24 k-points, bands at 92 k-points): 6.2 min on 32 vCPUs (AMD EPYC).", "Together these used 7.3 vCPU-hours."]}}